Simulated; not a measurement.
{"formula": "Mg3Se2S", "space_group": "Cc", "property": "point defect", "of": {"defect": "interstitial Se"}, "method": {"name": "HSE06 supercell at one k-point, with the atoms held where r²SCAN+rVV10 left them after a search in PBEsol, and corrected for its size", "program": "VASP 6.6.1, with our DFT code for the band gap and the permittivities, and pydefect 0.10.1 for the correction", "known_error": "This sort of defect wasn't checked systematically, but donors' levels deeper than 0.1 eV were 0.3 eV from measured ones on average, and anion vacancies' 0.5 eV."}, "notes": ["Charges from +4 to −2 were calculated, in a supercell of 48 atoms whose images lie 10.9 Å apart. There, at one mean-value k-point, away from Γ, VASP relaxed 32 defect structures with PBEsol, and then, with r²SCAN+rVV10, the best at each charge that the defect held. A relaxation stops, often at its first step in the second functional, once it is predicted to gain under 4 meV more in the first or 8 meV in the second, and that gain is counted. One that runs out of steps may have up to 50 meV left. The size correction (after Kumagai and Oba) uses a static permittivity of 6.5.", "The remaining notes are on the crystal's structure and ground state.", "The gap in r²SCAN+rVV10 is typically 20 to 30% too narrow, by our tests."], "caution": "Some of these results are doubtful; see the notes after them.", "structure": {"cell": {"a": 7.143, "b": 12.379, "c": 7.138, "beta": 109.4}, "sites": [["Mg", "4a", 0, 0.0774, 0], ["Mg", "4a", 0.0032, 0.2436, 0.5133], ["Mg", "4a", 0.0176, 0.4162, 0.0138], ["Se", "4a", 0.3811, 0.0839, 0.1337], ["Se", "4a", 0.3824, 0.2525, 0.6336], ["S", "4a", 0.3818, 0.4186, 0.1342]], "relaxed_in": "r²SCAN+rVV10", "starting_structure": "a calculated one from the Alexandria database"}, "values": {"host_band_gap_eV": 3.85, "stable_charges": [2, 0, -2], "transition_levels": [{"charges": "+2/0", "above_valence_band_eV": 0.89, "below_conduction_band_eV": 2.96}, {"charges": "0/-2", "above_valence_band_eV": 3.43, "below_conduction_band_eV": 0.42}]}, "ground_state": {"method": "r²SCAN+rVV10", "program": "our DFT code", "energy_above_hull_meV_per_atom": 39, "magnetic_order": "none"}, "notes_on_the_results": {"notes": ["VASP then ran HSE06 on seven of the defect's structures and on the perfect cell, with the atoms held. Those are the states that were stable in r²SCAN or might become so, and the hybrid hasn't tested any other charge. The valence-band top is the perfect cell's highest level, moved by r²SCAN's step from its k-point to the true top, and the gap of 3.8 eV is HSE06's by our DFT code.", "As the Fermi level rises through the gap, the defect's charge goes from +2 to 0, then −2. (+2/0) lies 0.89 eV above the valence-band top and 2.96 eV below the conduction-band bottom. It takes more than one electron at once (negative U), and there the charge +1 lies 0.14 eV higher. (0/−2) lies 3.43 eV above the valence-band top and 0.42 eV below the conduction-band bottom. It takes more than one electron at once (negative U), and there the charge −1 lies 0.20 eV higher.", "Counting from the valence-band top, the study from r²SCAN+rVV10's energies, in the same gap, has (+2/0) at 0.87 eV; (0/−2) at 3.40 eV.", "At a charge of −2, it has 4 Mg at 2.42 Å. At a charge of 0, it has 1 Se at 2.38 Å and 3 Mg at 2.48 to 2.81 Å, and one Se atom has moved 1.2 Å away from it. At a charge of +2, it has 3 Se at 2.45 to 2.92 Å and 1 Mg at 2.92 Å, and one Mg atom has moved 2.3 Å away from it.", "Only its likeliest places were calculated, so a lower one may have been missed. At a charge of +2 it has pushed one Mg so far that it may have taken that atom's site, and left that atom as the interstitial. The two may then cost less apart. Only the nearest neighbours are listed, so longer bonds may be left out.", "HSE06 often makes so wide a gap too narrow, by a few tenths of an eV or, in the widest, by over 2 eV, so levels may lie further from one edge or both than is given, and one just inside the true gap may be missed."]}, "run_times": {"this_property": ["Our DFT code, r²SCAN single point (12 atoms, 36 k-points): 11 s on 4 vCPUs (Intel Xeon Platinum 8488C).", "Our DFT code, r²SCAN single point (12 atoms, 135 k-points): 3 s on one H100 GPU.", "Our DFT code, r²SCAN single point with band energies, 3 runs (12 atoms): from 11 s (36 k-points, bands at 13 k-points) to 34 s (36 k-points, bands at 78 k-points) on 4 vCPUs, summing to 62 s.", "Our DFT code, HSE06 single point with band energies (12 atoms, 3×3×3 k-mesh, bands at 3 k-points): 65 s on 16 vCPUs (AMD EPYC).", "Our DFT code, r²SCAN DFPT Γ-point phonons, permittivity and Born charges with their ground state (12 atoms, 36 k-points, further k-points of its own for the field's response): 52 s on 16 vCPUs (AMD EPYC).", "pydefect, finite-size charge corrections, 45 runs: 1 to 4 s each on 4 vCPUs, summing to 1.7 min.", "Its runs, timed or not, include those on the perfect crystal, and the semilocal search for the defect's structures."]}}